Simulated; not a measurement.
{"formula": "Zr2Rh2Zn", "space_group": "Immm", "property": "optical response and colour of a metal", "method": {"name": "r²SCAN", "program": "dft", "known_error": "In our tests on 21 metals, its reflectance near 633 nm missed the measured one by 4 percentage points in the median, but by 19 to 28 in copper, TiN and AuAl₂, and in an earlier test by 38 in VN."}, "notes": ["The spectrum is that of independent particles, without local fields or spin–orbit coupling. The free electrons' damping isn't calculated, but taken as 0.1 eV. The transitions between bands are smeared by 0.1 eV, and their lifetimes, which would smooth peaks and dips, are left out.", "A reflectance is a flat surface's at normal incidence, and the colour is that of its mirror reflection in daylight. They and ε are means over polarisations. The film is free-standing and has that mean ε, and the sunlight is AM1.5G. The sphere is far smaller than the wavelength, and a value for a range is a mean over photon energy. The dip is the lowest clear local minimum from 390 to 750 nm, and its place is only rough.", "The lowest plasmon is taken as the first energy at which ε₁ rises through zero with an ε₂ under 2, or under 5 if that zero is sharp. The strongest peak of energy loss can lie far higher. Over 8 eV ε₁ often grazes zero, so the plasmon can be many eV wide, and another zero could have counted. Its energy hasn't been tested against measurement."], "values": {"unscreened_plasma_energy_of_free_electrons_eV": 4.19, "least_unscreened_plasma_energy_over_polarisations_eV": 3.46, "polarisation_of_plasmon_and_onset": "along a", "lowest_plasmon_eV": 13.49, "interband_onset_eV": null, "reflectance_percent": {"450 nm": 47, "550 nm": 46, "633 nm": 51, "650 nm": 51}, "permittivity_at_633_nm": {"ε1": 2.0, "ε2": 18}, "dip_in_reflectance": {"wavelength_nm": 540, "reflectance_percent": 46}, "interband_ε2": {"0.5 eV": 52, "0.75 eV": 39, "1 eV": 37, "1.25 eV": 32, "1.5 eV": 24, "2 eV": 17, "3 eV": 17, "5 eV": 10}, "colour_CIELAB": {"L*": 74, "a*": 3, "b*": 0, "C*": 3}, "sunlight_absorbed_by_an_opaque_piece_percent": 43, "daylight_through_a_10_nm_film_percent": 27, "width_of_hyperbolic_range_eV": 0.0, "absorption_of_a_small_sphere_in_water_um2_per_um3": {"400 to 700 nm": 13, "700 to 1350 nm": 5.2}, "mean_interband_ε2_from_800_to_2500_nm": 36}, "structure": {"cell": {"a": 4.219, "b": 5.56, "c": 7.498}, "sites": [["Zr", "4i", 0, 0, 0.2991], ["Rh", "4g", 0, 0.263, 0], ["Zn", "2b", 0, 0.5, 0.5]], "relaxed_in": "r²SCAN", "starting_structure": "a calculated one from the Alexandria database"}, "ground_state": {"method": "r²SCAN", "program": "dft", "energy_above_hull_meV_per_atom": 74, "magnetic_order": "none"}, "notes_on_the_results": {"notes": ["The free electrons' plasma energy is 4.19 eV (4.9 along a, 3.5 along b and 4.0 along c). The plasmon is given for light polarised along a, where the crystal conducts best. That polarisation's ε₁ first rises through zero at 2.16 eV, but with an ε₂ of 12 that is too damped to count as a plasmon. The lowest zero that is sharp, or has little loss, is the plasmon at 13.49 eV.", "For light polarised along a, the ε₂ of the transitions between bands is already over 1 at 0.3 eV, the lowest energy that is looked at, so no onset is given. A clear window, in which it stays under 1 just above the plasmon, is looked for only where the plasmon lies under 5 eV.", "At 633 nm, by axis, ε is −1.6 + 15i along a, 8.1 + 25i along b and −0.37 + 13i along c. Depending on the polarisation, it reflects 52% along a, 53% along b and 47% along c, a contrast of 6 points.", "The absorption of a small sphere of it in water has no strong, clear peak between 0.5 and 5 eV, but rises to 54 μm² per μm³ by 5 eV. The sphere's plasmon needs ε₁ near −3.5 and a small ε₂.", "From 0.57 eV to 2.16 eV, ε₁ is negative for one polarisation and positive for another, and that is the widest of several such stretches. But to count as hyperbolic it has to be larger in size than ε₂ in both, and no such range is 0.05 eV wide. Within that stretch it comes nearest at 0.95 eV, where ε is −20 + 37i along a, 18 + 32i along b and −1.2 + 50i along c."]}, "run_times": {"this_property": ["r²SCAN single point with independent-particle optics (5 atoms, 640 k-points, 320-point k-mesh for the optics, 83 bands, k·p interpolation between the k-points): 78 s on 4 vCPUs (Intel Xeon)."]}}